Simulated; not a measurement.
{"formula": "InSnBi2", "space_group": "Fm-3m", "property": "plasma frequency and Fermi velocity", "method": {"name": "r²SCAN+rVV10", "program": "The DFT code and BoltzTraP2 26.3.1", "known_error": "In our tests on 28 metals, its plasma frequencies missed the measured ones by 13% in the median and were mostly too high, most of all in the magnets Fe and FeSn, at 1.7 and 2.6 times the measured."}, "notes": ["BoltzTraP2 interpolated the bands from 1059 irreducible k-points. The sums over the Fermi surface are at 300 K, without spin–orbit coupling. The plasma frequency is Drude's, unscreened. All electrons are taken to have one mean free path λ, which isn't calculated. Correlations that make electrons heavier are left out."], "structure": {"cell": {"a": 7.712}, "sites": [["In", "4a", 0, 0, 0], ["Sn", "4b", 0.5, 0.5, 0.5], ["Bi", "8c", 0.25, 0.25, 0.25]], "relaxed_in": "r²SCAN+rVV10", "starting_structure": "a calculated one from the Alexandria database"}, "values": {"plasma_frequency_eV": 9.13, "rms_fermi_velocity_1e5_m_per_s": 12.6, "resistivity_times_mean_free_path_1e-16_ohm_m2": 7.66}, "ground_state": {"method": "r²SCAN+rVV10", "program": "dft", "energy_above_hull_meV_per_atom": 164, "magnetic_order": "none"}, "notes_on_the_results": {"notes": ["On their own k-mesh, these sums have 0.57 states per eV and atom at the Fermi level."]}, "run_times": {"this_property": ["r²SCAN+rVV10 single point with band energies, 7 runs (4 atoms, 7×7×7 k-mesh): from 6 s (bands at 35 k-points) to 16 s (bands at 320 k-points) on 4 vCPUs (AMD EPYC), summing to 69 s.", "r²SCAN+rVV10 single point with band energies, 2 runs (4 atoms, 7×7×7 k-mesh): 5 s (bands at 413 k-points) and 8 s (bands at 1,059 k-points) on 16 vCPUs (AMD EPYC).", "BoltzTraP2, band interpolation and Boltzmann transport, 5 runs (4 atoms, 7 bands): from 12 s (413 irreducible k-points) to 23 s (1,059 irreducible k-points) on 4 vCPUs (AMD EPYC), summing to 77 s.", "Together these used 13 vCPU-minutes."]}}